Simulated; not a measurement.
{"formula": "Ga3Al8", "space_group": "C2/m", "property": "relaxed structure and formation energy", "method": {"name": "r²SCAN", "program": "dft", "known_error": "On alloys and other crystals with few anions or none in our tests, it missed measured formation enthalpies by 0.05 eV per atom and volumes by 1.5% on average. Its competing phases and elements may have used any of our builds. Put on one zero, their energies agreed within 0.13 meV per atom in nine of ten, but about one magnetic run in fifty ended in another state."}, "notes": ["The hull is built from a list of measured and predicted phases of these elements, in the same method. Most of those were relaxed by a learned potential and then loosely by DFT, which in a few left the potential's cell as it was.", "The states at the Fermi level are averaged over about 0.1 eV.", "A label such as Ga1 counts that element's sites, in the structure's order.", "The formation energy is relative to α-Ga and fcc Al.", "Our list of phases has no other structure of this formula, so none was compared."], "caution": "Some of these results are doubtful; see the notes after them.", "structure": {"cell": {"a": 9.078, "b": 3.958, "c": 11.641, "beta": 121.57}, "sites": [["Ga", "2a", 0, 0, 0], ["Ga", "4i", 0.2613, 0, 0.8141], ["Al", "4i", 0.099, 0, 0.2746], ["Al", "4i", 0.1794, 0, 0.5435], ["Al", "4i", 0.3682, 0, 0.0916], ["Al", "4i", 0.4611, 0, 0.3654]], "relaxed_in": "r²SCAN", "before_relaxation": {"source": "a calculated one from the Alexandria database", "space_group": "C2/m", "cell": {"a": 8.161, "b": 4.532, "c": 10.68, "beta": 104.43}, "sites": [["Ga", "2a", 0, 0, 0], ["Ga", "4i", 0.2714, 0, 0.8141], ["Al", "4i", 0.0905, 0, 0.2727], ["Al", "4i", 0.1805, 0, 0.5424], ["Al", "4i", 0.3632, 0, 0.0914], ["Al", "4i", 0.4551, 0, 0.3659]]}}, "values": {"formation_energy_eV_per_atom": 0.054, "energy_above_hull_meV_per_atom": 54, "cohesive_energy_eV_per_atom": 3.33, "band_gap_eV": 0.0, "states_at_fermi_level_per_eV_per_atom": 0.36, "unenhanced_sommerfeld_coefficient_mJ_per_K2_per_mol_of_atoms": 0.84, "density_g_per_cm3": 3.96, "volume_Å3_per_atom": 16.2, "magnetic_order": "none", "dimensions_of_bonding": 3, "is_polar": false, "nearest_neighbours_Å": {"Al–Al": 2.8, "Ga–Al": 2.8}, "neighbours": {"Ga1": "8 Al (4 at 2.80, 2 at 2.83 and 2 at 2.93 Å) and 4 Ga at 2.90 Å [cuboctahedron]", "Ga2": "10 Al at 2.80 to 2.94 Å and 2 Ga at 2.90 Å [cuboctahedron]", "Al1": "8 Al at 2.82 to 2.88 Å and 4 Ga (2 at 2.82, 1 at 2.83 and 1 at 2.87 Å) [cuboctahedron]", "Al2": "11 Al at 2.80 to 2.86 Å and 1 Ga at 2.83 Å [cuboctahedron]", "Al3": "7 Ga at 2.80 to 2.94 Å and 5 Al (1 at 2.84, 2 at 2.86 and 2 at 2.88 Å) [cuboctahedron]", "Al4": "10 Al at 2.80 to 2.88 Å and 2 Ga at 2.82 Å [cuboctahedron]"}, "lowest_mixture_of_other_formulas": [{"formula": "Al", "share_of_atoms": 0.727}, {"formula": "Ga", "share_of_atoms": 0.273}], "energy_above_that_mixture_meV_per_atom": 54}, "notes_on_the_results": {"notes": ["DFT reaches this structure both by itself and after a learned potential has taken the relaxation's first steps. No distortion of lower symmetry was looked for, except any that an order of spins or orbitals brings, so the crystal may be unstable against one.", "The crystal's relaxation moved far from the starting structure.", "No moments survive from a start with parallel spins."]}, "run_times": {"relaxation_and_ground_state": ["The learned potential PET-MAD, first guess at the structure, which DFT may not use (11 atoms): 14 s on 4 vCPUs (AMD EPYC).", "r²SCAN single point, 3 runs (11 atoms): from 9 s (200 k-points, light settings) to 11 s (50 k-points, spin-polarised) on 4 vCPUs (Intel Xeon), summing to 30 s.", "r²SCAN single point, 2 runs (11 atoms): 5 s (540 k-points) and 7 s (200 k-points, spin-polarised, light settings) on 16 vCPUs.", "r²SCAN relaxation, 4 runs (11 atoms): from 8 s (108 k-points, 8 steps) to 30 s (540 k-points, 8 steps) on 16 vCPUs (Intel Xeon), summing to 60 s.", "r²SCAN single point with band energies (11 atoms, 288 k-points, bands at 368 k-points): 10 s on 16 vCPUs (Intel Xeon).", "Together these used 25 vCPU-minutes."]}}